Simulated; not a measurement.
{"formula": "Rb4GeSiSe6", "space_group": "Cm", "property": "effective masses", "method": {"name": "r²SCAN+rVV10 without spin–orbit coupling or phonons, as the bare bands' conductivity masses, averaged over each edge's carriers at 300 K", "program": "The DFT code and BoltzTraP2 26.3.1", "known_error": "In our tests against HSE06 with spin–orbit coupling, r²SCAN's mean masses were 8% off for the electrons of 12 semiconductors and 13% off for the holes of nine, which were mostly too light."}, "notes": ["A carrier's mass is the harmonic mean over directions.", "The distance to the next band is the least at one k-point, among the states within 0.1 eV of the edge.", "Coordinates of k are in the reciprocal axes of the conventional cell.", "The remaining notes are on the crystal's structure and ground state.", "The gap in r²SCAN+rVV10 is typically 20 to 30% too narrow, by our tests."], "values": {"electron_mass_mₑ": 1.1, "electron_masses_by_direction_mₑ": {"along b": 0.78, "at 20° from [101]": 0.88, "at 2° from [10−1]": 3.5}, "electron_density_of_states_mass_mₑ": 1.3, "effective_density_of_conduction_states_at_300_K_per_cm3": 3.5e+19, "conduction_bottom_at": "zone-boundary point k = (1, 0, −0.5)", "distance_to_the_next_conduction_band_eV": 0.98, "hole_mass_mₑ": 2.2, "hole_masses_by_direction_mₑ": {"along b": 1.6, "at 2° from the normal to the ab plane": 2.0, "at 2° from a": 4.4}, "hole_density_of_states_mass_mₑ": 2.1, "effective_density_of_valence_states_at_300_K_per_cm3": 7.5e+19, "valence_top_at": "Γ", "distance_to_the_next_valence_band_eV": 0.07}, "structure": {"cell": {"a": 13.694, "b": 7.091, "c": 9.894, "beta": 124.21}, "sites": [["Rb", "2a", 0, 0, 0], ["Rb", "2a", 0.1716, 0, 0.7337], ["Rb", "2a", 0.3894, 0, 0.547], ["Rb", "2a", 0.7789, 0, 0.1855], ["Ge", "2a", 0.7027, 0, 0.5525], ["Si", "2a", 0.466, 0, 0.1831], ["Se", "2a", 0.2881, 0, 0.1399], ["Se", "2a", 0.4739, 0, 0.9649], ["Se", "2a", 0.6939, 0, 0.7772], ["Se", "2a", 0.8852, 0, 0.5928], ["Se", "4b", 0.0798, 0.2519, 0.3615]], "relaxed_in": "r²SCAN+rVV10", "starting_structure": "a calculated one from the Open Quantum Materials Database"}, "ground_state": {"method": "r²SCAN+rVV10", "program": "dft", "energy_above_hull_meV_per_atom": 1, "magnetic_order": "none"}, "notes_on_the_results": {"notes": ["The remaining notes are on the crystal's structure and ground state.", "The crystal's relaxation began in space group P1 with 12 atoms in the primitive cell, and ended within 0.03 Å of the higher symmetry of space group Cm."]}, "run_times": {"this_property": ["r²SCAN+rVV10 single point with band energies, 5 runs (12 atoms, 36 k-points): from 16 s (bands at 74 k-points) to 45 s (bands at 320 k-points) on 16 vCPUs (AMD EPYC), summing to 2.6 min.", "BoltzTraP2, band interpolation and Boltzmann transport (12 atoms, 5 bands, 591 irreducible k-points): 6 s on 4 vCPUs (Intel Xeon).", "Together these used 41 vCPU-minutes."]}}